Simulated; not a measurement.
{"formula": "Ba3B2N4", "space_group": "P2_12_12_1", "property": "piezoelectric response", "method": {"name": "r²SCAN, from the Berry phases and stresses of strained cells, the Born charges and the vibrations at Γ, at 0 K", "program": "dft", "known_error": "In our tests of r²SCAN on three crystals like wurtzite, d₃₃ was 2 to 20% from the measured one, and a soft crystal's coefficients, or those whose electrons' and atoms' parts largely cancel, can be much further off."}, "notes": ["The coefficients are the independent ones of one domain, in Voigt's notation, with x along a and y in the plane of a and b. e is for a held strain, and d for a free crystal. Both change sign in the inverted crystal.", "The remaining notes are on the crystal's structure and ground state.", "The gap in r²SCAN is typically 20 to 30% too narrow, by our tests."], "structure": {"cell": {"a": 4.261, "b": 11.063, "c": 14.795}, "sites": [["Ba", "4a", 0.0982, 0.1878, 0.386], ["Ba", "4a", 0.1488, 0.4628, 0.8296], ["Ba", "4a", 0.2263, 0.345, 0.093], ["B", "4a", 0.0952, 0.0002, 0.0209], ["B", "4a", 0.234, 0.1421, 0.7614], ["N", "4a", 0.0678, 0.3995, 0.4954], ["N", "4a", 0.0912, 0.2466, 0.7422], ["N", "4a", 0.148, 0.9662, 0.2839], ["N", "4a", 0.2142, 0.1112, 0.0367]], "relaxed_in": "r²SCAN", "starting_structure": "a measured one from the Crystallography Open Database"}, "values": {"largest_longitudinal_e_C_per_m2": 0.21, "largest_longitudinal_d_pC_per_N": 4.2, "largest_shear_d_pC_per_N": 9.4, "size_of_hydrostatic_d_pC_per_N": 0.0, "largest_longitudinal_g_mV_m_per_N": 29.3, "largest_thickness_coupling_k2_percent": 0.3, "largest_shear_thickness_coupling_k2_percent": 1.2, "largest_clamped_film_e31f_C_per_m2": 0.24, "largest_harvesting_figure_GPa": 0.42, "e_C_per_m2": {"e14": -0.09, "e25": -0.23, "e36": -0.22}, "d_pC_per_N": {"d14": -6.0, "d25": -6.5, "d36": -9.4}, "elastic_constants_GPa": {"C11": 81.6, "C12": 43.8, "C13": 46.8, "C22": 95.9, "C23": 43.4, "C33": 90.4, "C44": 15.6, "C55": 34.9, "C66": 23.7}}, "ground_state": {"method": "r²SCAN", "program": "dft", "energy_above_hull_meV_per_atom": 0, "magnetic_order": "none"}, "notes_on_the_results": {"notes": ["The longitudinal e is largest in size along (x, y, z) = (0.58, 0.58, 0.58), at −0.21 C/m². Of that, +0.03 comes from the electrons with the atoms held, and −0.24 from the atoms' shifts.", "A plate's most nearly longitudinal thickness vibration has a coupling k² of up to 0.3%, with the plate's normal along (x, y, z) = (0.54, 0.60, 0.58). Along it, the static permittivity with the cell held is 16.0, and the stiffness against stretching is 92 GPa. A shear thickness vibration's k² is up to 1.2%, with the normal along (x, y, z) = (0.00, 0.74, 0.67). Its motion is along (x, y, z) = (1.00, 0.00, 0.00), with an e of 0.22 C/m² in size and a stiffness at zero field of 28.8 GPa. The static permittivity along that normal is 15.7.", "In a film that its substrate holds in the plane, the transverse coefficient e₃₁,f, which is the charge on its faces for a stretch in the plane, is up to 0.24 C/m² in size, with the film's normal along (x, y, z) = (0.49, 0.41, 0.77). With that normal, e₃₁,f is +0.24 C/m² for a stretch along (x, y, z) = (−0.68, 0.73, 0.05), against +0.07 for one across that. Of the +0.24, −0.03 comes from the electrons with the atoms held, and +0.27 from the atoms' shifts. The harvesting figure e₃₁,f²/ε is up to 0.42 GPa, with the normal along (x, y, z) = (0.48, 0.40, 0.78), where the film's relative permittivity is 16.1.", "In size, the largest longitudinal d is 4.2 pC/N, along (x, y, z) = (0.58, 0.58, 0.58). The largest voltage coefficient g of a plate with electrodes on its faces, which is d over the free crystal's permittivity, both along its normal, is 29.3 mV m/N, along (x, y, z) = (0.58, 0.58, 0.58). The largest shear coefficient of any cut is 9.4 pC/N in size, with the field along c, and the shear in the plane normal to the field. The crystal isn't polar, so an equal pressure on all sides gives no polarisation."]}, "run_times": {"this_property": ["r²SCAN DFPT Γ-point phonons, permittivity and Born charges with their ground state (36 atoms, 12 k-points, further k-points of its own for the field's response): 8 s on one H100 GPU.", "r²SCAN single point with Berry-phase polarisation, 7 runs (36 atoms, 36 k-points): 38 s to 2.3 min each on 4 vCPUs, summing to 8.6 min.", "Together these used 34 vCPU-minutes and 8 s of an H100."]}}